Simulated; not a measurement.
{"formula": "UCu4Al8", "space_group": "I4/mmm", "property": "vacancy", "of": {"defect": "Al vacancy", "site": ["Al", "8j", 0.2817, 0.5, 0], "charge": 0}, "method": {"name": "r²SCAN supercell, relaxed in a fixed cell", "program": "dft", "known_error": "In 25 pure metals the vacancy's energy was 0.3 eV from the measured one on average and up to 1.1 eV off; no alloy or metallic compound was checked, and of magnetic compounds only two oxides, whose O vacancies were 0.3 and 0.9 eV too high."}, "notes": ["It is in an antiferromagnetic supercell of 78 atoms that repeats every 9.8 Å.", "In the compound the chemical potential of Al is at most its element's, and wherever it is lower, the vacancy costs less by as much.", "An element's sites are numbered in the order in which the structure lists them.", "The values leave out spin–orbit coupling.", "The remaining notes are on the crystal's structure and ground state.", "A partly filled 5f shell has several states in r²SCAN, and a calculation can end in one that is up to 0.1 eV per atom above the lowest, with another gap and another ranking of the magnetic orders. In our tests, r²SCAN's volumes for metals with moments on uranium ran from 4% too small to 7% too large.", "DFT can miss strong correlation in the 5f bands of uranium, so the real states at the Fermi level may be quite different.", "r²SCAN can give a metal moments that are too large, or that the real one lacks, and can choose the wrong order."], "caution": "Some of these results are doubtful; see the notes after them.", "structure": {"cell": {"a": 8.783, "c": 5.081}, "sites": [["U", "2a", 0, 0, 0], ["Cu", "8f", 0.25, 0.25, 0.25], ["Al", "8i", 0.3477, 0, 0], ["Al", "8j", 0.2817, 0.5, 0]], "relaxed_in": "r²SCAN", "starting_structure": "a calculated one from the Materials Project"}, "values": {"formation_energy_with_its_atom_put_in_its_element_eV": 0.99, "the_same_with_no_atom_moved_eV": 1.16, "element_as": "fcc Al (space group Fm-3m)", "change_of_net_moment_muB": 0.3}, "ground_state": {"method": "r²SCAN", "program": "dft", "energy_above_hull_meV_per_atom": 0, "magnetic_order": "antiferromagnetic"}, "notes_on_the_results": {"notes": ["Those differ slightly, which adds to the error of any difference between the runs, and can by itself fail a check.", "Of the sites that DFT relaxed, the cheapest is Al2.", "Relaxing moves the nearest atoms: 4 Cu by 0.01 Å outwards; 6 Al by 0.12 Å inwards on average.", "A learned potential (PET-OMat) gave DFT its first guesses, and found no other low minimum by pushing the atoms around this vacancy. Also relaxed: Al1, 0.20 eV higher (its largest move is Al's 0.10 Å).", "The supercell may have ended in another state of the 5f electrons than the perfect crystal, which would shift this energy.", "The remaining notes are on the crystal's structure and ground state.", "Learned potentials relaxed some other structures of this formula and put them higher, and DFT didn't calculate them, so one may still be lower.", "The ground state's moments on uranium are the spins alone, without the orbital moments that spin–orbit coupling brings. The real moments on uranium, and their order, may be quite different, and in many such metals they vanish.", "In its magnetic order, a distortion strains the crystal by up to 0.2%, which is averaged out in the structure that is given."]}, "run_times": {"this_property": ["The learned potential PET-OMat, relaxations of a supercell with a vacancy (77 atoms, 2 defect positions): 46 s on 16 vCPUs (AMD EPYC).", "r²SCAN relaxation in a fixed cell, 3 runs (16 k-points, spin-polarised, 4 steps): from 2.6 min (78 atoms) to 3.5 min (77 atoms) on 16 vCPUs (AMD EPYC), summing to 9.1 min.", "r²SCAN single point, 5 runs (spin-polarised): from 11 s (26 atoms, 48 k-points) to 15 min (77 atoms, 128 k-points) on 16 vCPUs (AMD EPYC), summing to 21 min.", "r²SCAN single point (77 atoms, 128 k-points, spin-polarised): 51 min on 32 vCPUs (AMD EPYC).", "Together these used 35 vCPU-hours.", "Its runs, timed or not, include those on the perfect crystal, but not any shared ones behind its element's energy."]}}